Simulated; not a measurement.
{"formula": "HoNi4P2", "space_group": "P4_2/mnm", "property": "electric field gradients and quadrupole couplings", "method": {"name": "r²SCAN", "program": "our DFT code", "known_error": "In our tests on 74 crystals, 83 quadrupole couplings of various elements lay typically 10% from the measured ones, and within 25% four times in five, though small ones can be far off."}, "notes": ["The gradients are for atoms at rest. Vzz is the tensor's principal value of largest size. A coupling is the size of eQVzz/h, for the isotope's tabulated quadrupole moment Q (Stone, IAEA, INDC(NDS)-0833, 2021).", "The gradient at Ni is less sure than the known error says. In our repeats of gradients over 0.3 × 10²¹ V/m² that passed our other checks, our DFT code's and VASP's sizes differed by over a quarter at 17 of 48 sites of Ni and 12 of 44 of Ir, against 4% of all others.", "In our tests on five metals of lanthanides with 4f in the core, each relaxed in both codes, our DFT code's and VASP's gradients at atoms other than the lanthanide and Pt differed by up to a quarter, and small ones and their asymmetries by more.", "Any hyperfine field from the 4f moments of Ho is left out.", "The remaining notes are on the crystal's structure and ground state.", "Ho is calculated as trivalent, with its 4f electrons held in the core, so their moment and levels are left out. Its PAW file is pslibrary's, regenerated with an added f projector that was set by agreement with VASP."], "caution": "Some of these results are doubtful; see the notes after them.", "structure": {"cell": {"a": 7.04, "c": 3.561}, "sites": [["Ho", "2a", 0, 0, 0], ["Ni", "8i", 0.164, 0.5838, 0], ["P", "4f", 0.2794, 0.2794, 0]], "relaxed_in": "r²SCAN", "starting_structure": "a calculated one from the Materials Project"}, "values": {"sites": {"Ho": {"Vzz_1e21_V_per_m2": null}, "Ni": {"Vzz_1e21_V_per_m2": -1.56, "asymmetry": 0.24, "Vzz_axis": "at right angles to c", "isotope": "61Ni", "quadrupole_coupling_size_MHz": 6.12, "highest_NQR_line_MHz": 3.09}, "P": {"Vzz_1e21_V_per_m2": 2.37, "asymmetry": 0.71}}}, "ground_state": {"method": "r²SCAN", "program": "our DFT code", "energy_above_hull_meV_per_atom": 3, "magnetic_order_without_4f_moments": "none"}, "notes_on_the_results": {"notes": ["In 10²¹ V/m², Vzz comes out as −7.31 (asymmetry 0.21) at Ho. That isn't given as a value, since the 4f electrons are frozen as a round shell, which leaves out their own gradient.", "By Löwdin's projections, Ni's d orbitals hold 8.88 electrons, and dxy + dx²−y² − (dxz + dyz)/2 − dz² is −0.09, with z along the axis of Vzz. These counts move charge from anions to cations, so they compare only between sites with like neighbours, and to about 0.03 electron. A positive imbalance makes Vzz more positive, but uneven p orbitals, which aren't counted, often outweigh it.", "At P, a coarser mesh of k-points may change the gradient by up to a quarter, or by 0.04 × 10²¹ V/m² where it is small."]}, "run_times": {"this_property": ["Our DFT code, r²SCAN single point with electric field gradients (14 atoms, 1,078 k-points): 14 s on 16 vCPUs (AMD EPYC).", "Our DFT code, r²SCAN single point with electric field gradients (14 atoms, 504 k-points): 33 s on 4 vCPUs (AMD EPYC).", "Our DFT code, r²SCAN single point (14 atoms, 504 k-points): 34 s on 4 vCPUs (AMD EPYC).", "Together these used 8.2 vCPU-minutes."]}}